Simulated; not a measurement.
{"formula": "Ga(NH3)F3", "space_group": "Aem2", "property": "electric field gradients and quadrupole couplings", "method": {"name": "r²SCAN+rVV10", "program": "dft", "known_error": "In our tests on 74 crystals, 83 quadrupole couplings of various elements lay typically 10% from the measured ones, and within 25% four times in five, though small ones can be far off."}, "notes": ["The gradients are for atoms at rest. Vzz is the tensor's principal value of largest size. A coupling is the size of eQVzz/h, for the isotope's tabulated quadrupole moment Q (Stone, IAEA, INDC(NDS)-0833, 2021). A site's number counts its element's sites in the structure's order.", "Our tests had no ²H, and no ¹⁴N in a molecule. Where water or a CH₃, NH₃ or NH₄ group turns, a measured coupling is an average, and can be far smaller.", "The remaining notes are on the crystal's structure and ground state.", "The gap in r²SCAN+rVV10 is typically 20 to 30% too narrow, by our tests."], "values": {"sites": {"Ga": {"Vzz_1e21_V_per_m2": -10.2, "asymmetry": 0.02, "Vzz_axis": "along its bonds to F and N", "isotope": "69Ga", "quadrupole_coupling_size_MHz": 42.0, "highest_NQR_line_MHz": 21.0}, "N": {"Vzz_1e21_V_per_m2": -3.38, "asymmetry": 0.04, "isotope": "14N", "quadrupole_coupling_size_MHz": 1.67, "highest_NQR_line_MHz": 1.27}, "H1": {"Vzz_1e21_V_per_m2": 3.08, "asymmetry": 0.07, "isotope": "2H", "quadrupole_coupling_size_MHz": 0.213, "highest_NQR_line_MHz": 0.163}, "H2": {"Vzz_1e21_V_per_m2": 3.24, "asymmetry": 0.04, "isotope": "2H", "quadrupole_coupling_size_MHz": 0.224, "highest_NQR_line_MHz": 0.17}, "F1": {"Vzz_1e21_V_per_m2": 13.8, "asymmetry": 0.03}, "F2": {"Vzz_1e21_V_per_m2": 14.2, "asymmetry": 0.0}, "F3": {"Vzz_1e21_V_per_m2": 9.23, "asymmetry": 0.11}}}, "structure": {"cell": {"a": 5.416, "b": 5.428, "c": 9.566}, "sites": [["Ga", "4c", 0.2514, 0.25, 0], ["N", "4c", 0.2022, 0.25, 0.2038], ["H", "4c", 0.0198, 0.25, 0.2319], ["H", "8d", 0.2813, 0.0981, 0.2481], ["F", "4a", 0, 0, 0.4765], ["F", "4b", 0.5, 0, 0.0175], ["F", "4c", 0.2951, 0.25, 0.8087]], "relaxed_in": "r²SCAN+rVV10", "starting_structure": "a measured one from the Crystallography Open Database"}, "ground_state": {"method": "r²SCAN+rVV10", "program": "dft", "energy_above_hull_meV_per_atom": 0, "magnetic_order": "none"}, "notes_on_the_results": {"notes": ["Among the atoms of Ga, Vzz lies along 2 different directions.", "By Löwdin's projections, Ga's p orbital along the axis of Vzz holds 0.41 electrons, and the two across it 0.35 each on average. These counts move charge from anions to cations, so they compare only between sites with like neighbours, and to about 0.03 electron. In our tests an imbalance of under 0.2 electron followed the gradient poorly."]}, "run_times": {"this_property": ["r²SCAN+rVV10 single point with electric field gradients (16 atoms, 256 k-points): 20 s on 4 vCPUs (AMD EPYC).", "r²SCAN+rVV10 single point (16 atoms, 256 k-points): 14 s on 4 vCPUs (AMD EPYC).", "Together these used 2.3 vCPU-minutes."]}}